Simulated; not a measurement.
{"formula": "RbAgNpS3", "space_group": "Cmcm", "property": "band gap", "method": {"name": "HSE06, without phonons or spin–orbit coupling", "program": "dft", "known_error": "We have no test on such magnets, and in our tests on four magnetic dioxides of actinides HSE06 missed the measured gap by 0.3 eV on average."}, "notes": ["Spin–orbit coupling, which is left out, splits a partly filled f shell, and may change this gap markedly.", "Coordinates of k are in the reciprocal axes of the conventional cell.", "The remaining notes are on the crystal's structure and ground state.", "A partly filled 5f shell has several states in r²SCAN, and a calculation can end in one that is up to 0.1 eV per atom above the lowest, with another gap and another ranking of the magnetic orders.", "The ground state's moments on neptunium are the spins alone, without the orbital moments that spin–orbit coupling brings. The real moments on neptunium, and their order, may be quite different, or they may vanish.", "r²SCAN puts the filled 5f levels of neptunium too high and the empty ones too low, so the real gap may be much wider than r²SCAN's.", "r²SCAN+rVV10 can choose the wrong magnetic order, or give one to a crystal that really has none."], "caution": "Some of these results are doubtful; see the notes after them.", "values": {"band_gap_eV": 2.02, "gap_type": "direct", "valence_top_at": "zone-boundary point k = (0.5, 0.5, 0)", "conduction_bottom_at": "zone-boundary point k = (0.5, 0.5, 0)", "least_direct_gap_eV": 2.02, "band_gap_with_spin_orbit_eV": null}, "structure": {"cell": {"a": 4.092, "b": 14.33, "c": 10.448}, "sites": [["Rb", "4c", 0, 0.259, 0.25], ["Ag", "4c", 0, 0.5456, 0.25], ["Np", "4a", 0, 0, 0], ["S", "4c", 0, 0.9407, 0.25], ["S", "8f", 0, 0.3766, 0.5393]], "relaxed_in": "r²SCAN+rVV10", "starting_structure": "a calculated one from the Open Quantum Materials Database"}, "ground_state": {"method": "r²SCAN+rVV10", "program": "dft", "energy_above_hull_meV_per_atom": 0, "band_gap_eV": 0.93, "band_gap_with_spin_orbit_eV": 0.77, "magnetic_order": "ferromagnetic", "kind_of_order_is_decided_in_this_method": false}, "notes_on_the_results": {"notes": ["Both edges belong to the majority spin.", "HSE06's state is the lower of two that were found with the d or f orbitals filled differently, by 17 meV per atom.", "HSE06 with spin–orbit coupling isn't set up here for magnets. The change that the coupling makes in r²SCAN+rVV10 would leave a gap of 1.86 eV, but what it does to this partly filled shell there needn't hold in HSE06.", "The remaining notes are on the crystal's structure and ground state.", "The magnetic order is undecided, since the lowest states are too close to rank with confidence."]}, "run_times": {"this_property": ["HSE06 single point with band energies, 2 runs (12 atoms, 24 k-points, bands at 6 k-points, spin-polarised): 4.6 to 4.8 min each on 16 vCPUs (Intel Xeon).", "PBEsol+U single point, 2 runs (12 atoms, 10 k-points, spin-polarised): 13 to 27 s each on 4 vCPUs (Intel Xeon).", "PBEsol+U search for the lowest filling of the orbitals (12 atoms, 10 k-points, spin-polarised, light settings): 3.2 min on 4 vCPUs (Intel Xeon).", "Together these used 2.8 vCPU-hours."]}}